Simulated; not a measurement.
{"formula": "NbVMo2", "space_group": "Pmma", "property": "orbital make-up of the electronic states", "method": {"name": "r²SCAN, with Löwdin's projections of the states", "program": "our DFT code", "known_error": "In our tests on 61 crystals, our DFT code and VASP agreed within 0.05 eV on a centre and 1 point on a share nine times in ten, but another choice of orbitals often changes a share by 10 to 60% of itself, and typically moves a centre by 0.1 eV, or by 0.3 for an early metal's d and 0.7 for a metal's p."}, "notes": ["Our DFT code projects the states on free atoms' orbitals, made orthogonal by Löwdin's method, and our own script averages over energy, so counts and shares are approximate.", "A shell's centre is the mean energy of the middle 80% of its filled states, over all its element's atoms, and its marks are the means around their 10% and 90% points. Its count includes its share of the bonds, so a formally empty shell has one too.", "Energies are from the Fermi level, and states are counted down to −17 eV. A shell may have gaps between its marks, so its centre is a mean and needn't be a level. Weight in a distant band can pull a mark far out, and the centre too.", "Densities of states are of both spins, and are converged to about 5%, except beside narrow peaks and in dips. Those at the Fermi level are averaged over about 0.1 eV, so beside a steep edge they take in its tail.", "The rest of the states lies in shells that aren't named, such as most elements' outer s, or in no orbital, as between the atoms. Most metals' empty p shells aren't projected on, so their neighbours' counts and shares take in part of that weight."], "values": {"filled_shells": {"Nb 4d": {"electrons_per_atom": 4.2, "centre_eV": -2.22, "lower_mark_eV": -3.9, "upper_mark_eV": -0.6}, "V 3d": {"electrons_per_atom": 3.8, "centre_eV": -1.57, "lower_mark_eV": -3.4, "upper_mark_eV": -0.4}, "Mo 4d": {"electrons_per_atom": 5.3, "centre_eV": -2.1, "lower_mark_eV": -3.8, "upper_mark_eV": -0.6}}, "states_at_the_fermi_level_per_eV_per_atom": 0.62, "mean_states_per_eV_per_atom_in_ranges_from_the_fermi_level": {"−1.5 to 0 eV": 1.29, "−0.3 to 0 eV": 0.83, "0 to 0.3 eV": 0.57, "0 to 1.5 eV": 0.58}, "shares_at_the_fermi_level_percent": {"Mo 4d": 41, "V 3d": 25, "Nb 4d": 15, "the rest": 18}, "states_at_the_fermi_level_per_eV_per_atom_of_its_element": {"Nb 4d": 0.38, "V 3d": 0.63, "Mo 4d": 0.51}}, "structure": {"cell": {"a": 4.464, "b": 3.151, "c": 8.823}, "sites": [["Nb", "2e", 0.25, 0, 0.1306], ["V", "2e", 0.25, 0, 0.6193], ["Mo", "2f", 0.25, 0.5, 0.3847], ["Mo", "2f", 0.25, 0.5, 0.8663]], "relaxed_in": "r²SCAN", "starting_structure": "a calculated one from the Alexandria database"}, "ground_state": {"method": "r²SCAN", "program": "our DFT code", "energy_above_hull_meV_per_atom": 27, "magnetic_order": "none"}, "notes_on_the_results": {"notes": ["Within 1.5 eV of the Fermi level the density of states, per eV and atom and averaged over about 0.1 eV, is highest (1.72) at −0.70 eV. It stays above half of that from −2.48 to −0.18 eV, which reaches beyond those 1.5 eV. Within 1.5 eV of the Fermi level it is lowest (0.45) at +0.45 eV."]}, "run_times": {"this_property": ["Our DFT code, r²SCAN single point with density of states (8 atoms, 352 k-points, 2,520-point k-mesh for the density of states): 25 s on 16 vCPUs (AMD EPYC)."]}}